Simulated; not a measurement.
{"formula": "CoRh2Ga3", "space_group": "P4/mmm", "property": "magnetic ground state among collinear orders", "method": {"name": "r²SCAN", "program": "dft", "known_error": "On metals of V to Ni other than oxides and halides in our tests, it told rightly whether a magnet has a net moment or is an antiferromagnet in 82 of 96, made strong magnets' net moments 14% too large on average, and gave moments to 13 of 22 that have no magnetic order. Its competing phases and elements may have used any of our builds. Put on one zero, their energies agreed within 0.13 meV per atom in nine of ten, but about one magnetic run in fifty ended in another state."}, "notes": ["The moments are spins alone, and a site's is that within a sphere whose radius is about 0.4 of its atom's shortest bond.", "r²SCAN puts the magnetic metals Cr, Fe and Co too low in energy beside many of their compounds, so one that has been made can seem unstable, most of all where that element is among its competing phases.", "Plain r²SCAN's moments in the antiferromagnetic metals that we tested were about right where the measured ones are large, but 1 to 2 μB too high where those are about 2 μB or less. Plain r²SCAN also gives moments, small or large, to many metals that have no magnetic order."], "caution": "Some of these results are doubtful; see the notes after them.", "structure": {"cell": {"a": 2.955, "c": 8.912}, "sites": [["Co", "1a", 0, 0, 0], ["Rh", "2g", 0, 0, 0.3291], ["Ga", "1d", 0.5, 0.5, 0.5], ["Ga", "2h", 0.5, 0.5, 0.155]], "relaxed_in": "r²SCAN", "starting_structure": "a calculated one from the Alexandria database"}, "values": {"magnetic_order": "antiferromagnetic", "kind_of_order_is_decided_in_this_method": false, "net_moment_μB_per_formula_unit": 0.0, "site_moments_μB": {"Co": [1.07, -1.07], "Rh": [0.06, -0.06]}, "list_of_orders": [{"order": "parallel spins (0.9 μB on Co)", "energy_meV_per_magnetic_atom": 0}, {"order": "spins opposed in none of the Co–Co pairs at 2.97 Å and all at 8.77 Å", "energy_meV_per_magnetic_atom": 2.8}, {"order": "the ground state's order (spins opposed in half of the Co–Co pairs at 2.97 Å and none at 8.77 Å)", "energy_meV_per_magnetic_atom": 13.0}, {"order": "spins opposed in half of the Co–Co pairs at 2.97 Å and half at 8.77 Å", "energy_meV_per_magnetic_atom": 16.2}, {"order": "spins opposed in all of the Co–Co pairs at 2.97 Å and none at 8.77 Å", "energy_meV_per_magnetic_atom": 79}]}, "ground_state": {"method": "r²SCAN", "program": "dft", "energy_above_hull_meV_per_atom": 2}, "notes_on_the_results": {"notes": ["By their coarse meshes of k-points, the list's energies can be several meV off.", "The magnetic order is undecided, since the lowest states are too close to rank with confidence. One of them has a net moment of 0.7 μB per formula unit, and the values are for another. Spins are opposed in half of the Co–Co pairs at 2.95 Å and in all at 4.18 Å. The spins form alternating (100) layers, 3.0 Å apart.", "This is the lowest state found from ten collinear starts. The list's distances and energies, per Co, are from rougher runs with fewer k-points, on the structure relaxed from parallel spins. With the two compared states relaxed and with the full k-points, this state lies 3.6 meV per Co below parallel spins. The list leaves out further states, from +19.8 up.", "In its magnetic order, a distortion strains the crystal by up to 0.3%, which is averaged out in the structure that is given."]}}